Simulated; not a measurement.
{"formula": "BaSrNi2O6", "space_group": "P-6m2", "property": "infrared spectrum", "method": {"name": "r²SCAN+U (U = 2.4 eV on Ni), from the harmonic vibrations at Γ and the Born charges", "program": "dft", "known_error": "In our tests of r²SCAN on 200 measured infrared and Raman lines of 41 crystals, half of the frequencies were within 1.6% and nine in ten within 7%, soft ones worst, but no intensity was compared with a measurement."}, "notes": ["Only a few kinds of bond are examined in naming a mode's motion, so it may also stretch others.", "The lines are at their harmonic, transverse frequencies, and a negative one is imaginary. Stability away from Γ wasn't calculated. Intensities are areas, averaged over directions and for a mole of the formula as it's written. A relative one has the largest as 100, and is null where symmetry forbids the line. Brackets give the direction of the field that is absorbed. Only the main shares of the kinetic energy are given.", "The remaining notes are on the crystal's structure and ground state.", "In a compound of low-spin Fe, Co or Ni without moments, the gap in r²SCAN+U can be too wide as well as too narrow."], "structure": {"cell": {"a": 5.527, "c": 4.759}, "sites": [["Ba", "1a", 0, 0, 0], ["Sr", "1d", "1/3", "2/3", 0.5], ["Ni", "2i", "2/3", "1/3", 0.2498], ["O", "3j", 0.5162, 0.4838, 0], ["O", "3k", 0.8164, 0.1836, 0.5]], "relaxed_in": "r²SCAN+U (U = 2.4 eV on Ni)", "starting_structure": "a calculated one, made by putting other elements into a structure from the Materials Project or the Crystallography Open Database and relaxing it with the learned potential PET-OMat"}, "values": {"infrared_active_lines": 10, "strongest_line_cm-1": null, "as_calculated_for_the_unstable_structure": {"strongest_line_cm-1": 489, "its_intensity_km_per_mol": 2830, "total_intensity_km_per_mol": 5378, "highest_polar_longitudinal_frequency_cm-1": 675, "lines": [{"frequency_cm-1": -38, "symmetry": "A2″ (∥ c)", "relative_intensity": 10, "raman_active": false, "kinetic_energy": "Sr 49%, Ni 23%, O 21%"}, {"frequency_cm-1": 81, "symmetry": "A2″ (∥ c)", "relative_intensity": 0, "raman_active": false, "kinetic_energy": "Ba 62%, Sr 30%"}, {"frequency_cm-1": 117, "symmetry": "E′ (⊥ c)", "relative_intensity": 10, "raman_active": true, "kinetic_energy": "Sr 80%"}, {"frequency_cm-1": 148, "symmetry": "E′ (⊥ c)", "relative_intensity": 16, "raman_active": true, "kinetic_energy": "Ba 60%, Ni 21%, O 18%"}, {"frequency_cm-1": 149, "symmetry": "A2′", "relative_intensity": null, "raman_active": false, "kinetic_energy": "O 100%"}, {"frequency_cm-1": 304, "symmetry": "E″", "relative_intensity": null, "raman_active": true, "kinetic_energy": "Ni 68%, O 32%"}, {"frequency_cm-1": 342, "symmetry": "A2′", "relative_intensity": null, "raman_active": false, "kinetic_energy": "O 100%"}, {"frequency_cm-1": 350, "symmetry": "E′ (⊥ c)", "relative_intensity": 0, "raman_active": true, "kinetic_energy": "O 98%"}, {"frequency_cm-1": 434, "symmetry": "E′ (⊥ c)", "relative_intensity": 1, "raman_active": true, "kinetic_energy": "O 94%"}, {"frequency_cm-1": 437, "symmetry": "E″", "relative_intensity": null, "raman_active": true, "kinetic_energy": "O 92%", "motion": "stretches Ni–O"}, {"frequency_cm-1": 469, "symmetry": "E″", "relative_intensity": null, "raman_active": true, "kinetic_energy": "O 76%, Ni 24%", "motion": "stretches Ni–O"}, {"frequency_cm-1": 489, "symmetry": "A2″ (∥ c)", "relative_intensity": 100, "raman_active": false, "kinetic_energy": "O 55%, Ni 45%", "motion": "stretches Ni–O"}, {"frequency_cm-1": 497, "symmetry": "A1′", "relative_intensity": null, "raman_active": true, "kinetic_energy": "Ni 54%, O 46%"}, {"frequency_cm-1": 537, "symmetry": "A2″ (∥ c)", "relative_intensity": 5, "raman_active": false, "kinetic_energy": "O 99%", "motion": "stretches Ni–O"}, {"frequency_cm-1": 542, "symmetry": "E′ (⊥ c)", "relative_intensity": 0, "raman_active": true, "kinetic_energy": "O 99%", "motion": "stretches Ni–O"}, {"frequency_cm-1": 624, "symmetry": "E′ (⊥ c)", "relative_intensity": 47, "raman_active": true, "kinetic_energy": "O 62%, Ni 38%", "motion": "stretches Ni–O"}, {"frequency_cm-1": 645, "symmetry": "A1′", "relative_intensity": null, "raman_active": true, "kinetic_energy": "O 91%", "motion": "stretches Ni–O"}, {"frequency_cm-1": 664, "symmetry": "A1′", "relative_intensity": null, "raman_active": true, "kinetic_energy": "O 63%, Ni 37%", "motion": "stretches Ni–O"}]}}, "ground_state": {"method": "r²SCAN+U", "program": "dft", "energy_above_hull_meV_per_atom": 21, "magnetic_order": "none"}, "notes_on_the_results": {"notes": ["By symmetry, the optical modes are 3A1′ + 3E″, seen in Raman spectra alone; 4A2″, seen in infrared spectra alone; 6E′, seen in both Raman and infrared spectra; and 2A2′, seen in neither.", "No line or strength counts as a value, since the structure is unstable.", "The Born charges, as means over directions and each element's atoms, are 3.03 for Ba, 2.91 for Sr, 2.42 for Ni and −1.80 for O. A line's dipole needn't follow from the mean Born charges, since their principal values run from 1.18 to 4.90 for Ni and from −2.57 to −0.81 for O.", "An imaginary frequency means that in r²SCAN+U the crystal would distort along that vibration. Moving the atoms along the vibration at 38i cm⁻¹ would lower the space group to P3m1."]}, "run_times": {"this_property": ["r²SCAN+U DFPT Γ-point phonons, permittivity and Born charges with their ground state (10 atoms, 150 k-points, further k-points of its own for the field's response): 33 s on 16 vCPUs (AMD EPYC).", "r²SCAN+U DFPT Γ-point phonons with their ground state (10 atoms, 576 k-points): 56 s on 16 vCPUs (AMD EPYC).", "Together these used 24 vCPU-minutes."]}}